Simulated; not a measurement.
{"formula": "CaLaIrGa", "space_group": "Amm2", "property": "relaxed structure and formation energy", "method": {"name": "r²SCAN", "program": "our DFT code", "known_error": "On alloys and other crystals with few anions or none in our tests, it missed measured formation enthalpies by 0.05 eV per atom and volumes by 1.5% on average. Its competing phases and elements may have used any of our builds. Put on one zero, their energies agreed within 0.13 meV per atom in nine of ten, but about one magnetic run in fifty ended in another state."}, "notes": ["A learned potential took the relaxation's first steps, and DFT finished it. No distortion of lower symmetry was looked for, except any that an order of spins or orbitals brings, so the crystal may be unstable against one.", "The values with spin–orbit coupling rest on a further run, with no atom moved. All the others leave it out. In our tests on six compounds, our DFT code and VASP differed by 0.01 eV per atom on average in the coupling's effect on the formation energy.", "The hull is built from a list of measured and predicted phases of these elements, in the same method. Most of those were relaxed by a learned potential and then loosely by DFT, which in a few left the potential's cell as it was.", "In our tests the cohesive energies of 22 transition metals missed by 0.4 eV per atom on average, and a compound carries its elements' errors in proportion.", "The states at the Fermi level are averaged over about 0.1 eV.", "Our list of phases has no other structure of this formula, so none was compared."], "values": {"formation_energy_eV_per_atom": -0.662, "energy_above_hull_meV_per_atom": 24, "cohesive_energy_eV_per_atom": 4.66, "band_gap_eV": 0.0, "states_at_fermi_level_per_eV_per_atom": 0.62, "unenhanced_sommerfeld_coefficient_mJ_per_K2_per_mol_of_atoms": 1.47, "density_g_per_cm3": 7.36, "volume_Å3_per_atom": 24.87, "magnetic_order": "none", "formation_energy_with_spin_orbit_eV_per_atom": -0.648, "band_gap_with_spin_orbit_eV": 0.0, "states_at_fermi_level_with_spin_orbit_per_eV_per_atom": 0.63, "dimensions_of_bonding": 3, "is_polar": true, "nearest_neighbours_Å": {"Ir–Ga": 2.58, "La–Ir": 3.01, "Ca–Ga": 3.08}, "neighbours": {"Ca": "4 Ga at 3.08 Å, 3 Ir (1 at 3.25 and 2 at 3.35 Å) and 6 La (4 at 3.86 and 2 at 3.88 Å)", "La": "4 Ir at 3.01 Å, 3 Ga (2 at 3.16 and 1 at 3.50 Å), 6 Ca (4 at 3.86 and 2 at 3.88 Å) and 2 La at 4.01 Å", "Ir": "2 Ga at 2.58 Å (102° apart), 4 La at 3.01 Å and 3 Ca (1 at 3.25 and 2 at 3.35 Å)", "Ga": "2 Ir at 2.58 Å (102° apart), 4 Ca at 3.08 Å and 3 La (2 at 3.16 and 1 at 3.50 Å)"}, "lowest_mixture_of_other_formulas": [{"formula": "La2Ir2Ga", "space_group": "C2/c", "share_of_atoms": 0.372, "formation_energy_eV_per_atom": -0.852, "structure_is_from": "Alexandria"}, {"formula": "Ca28Ga11", "space_group": "Imm2", "share_of_atoms": 0.264, "formation_energy_eV_per_atom": -0.362, "structure_is_from": "the Materials Project"}, {"formula": "La5Ir3Ga2", "space_group": "I2_13", "share_of_atoms": 0.203, "formation_energy_eV_per_atom": -0.796, "structure_is_by_analogy": true}, {"formula": "Ca3Ir2Ga3", "space_group": "Pnma", "share_of_atoms": 0.162, "formation_energy_eV_per_atom": -0.697, "structure_is_from": "the Materials Project"}], "energy_above_that_mixture_meV_per_atom": 24}, "structure": {"cell": {"a": 4.007, "b": 4.247, "c": 11.694}, "sites": [["Ca", "2a", 0, 0, 0], ["La", "2b", 0.5, 0, 0.2837], ["Ir", "2a", 0, 0, 0.7219], ["Ga", "2b", 0.5, 0, 0.583]], "relaxed_in": "r²SCAN", "before_relaxation": {"source": "a calculated one from the Alexandria database", "space_group": "Amm2", "cell": {"a": 4.034, "b": 4.254, "c": 11.727}, "sites": [["Ca", "2a", 0, 0, 0], ["La", "2b", 0.5, 0, 0.2845], ["Ir", "2a", 0, 0, 0.7251], ["Ga", "2b", 0.5, 0, 0.5834]]}}, "notes_on_the_results": {"notes": ["The formation energy is relative to fcc Ca, double hcp La, fcc Ir and α-Ga.", "No lower state came from starting with parallel spins."]}, "run_times": {"relaxation_and_ground_state": ["The learned potential PET-MAD, first guess at the structure, which DFT may not use (4 atoms): 15 s on 4 vCPUs (AMD EPYC).", "Our DFT code, r²SCAN single point, 4 runs (4 atoms): from 9 s (336 k-points, light settings) to 16 s (336 k-points, spin-polarised, light settings) on 4 vCPUs (AMD EPYC), summing to 55 s.", "Our DFT code, r²SCAN relaxation (4 atoms, 400 k-points, 6 steps): 24 s on 4 vCPUs (AMD EPYC).", "Our DFT code, r²SCAN relaxation (4 atoms, 2,160 k-points, 6 steps): 27 s on 16 vCPUs (AMD EPYC).", "Our DFT code, r²SCAN single point with band energies (4 atoms, 480 k-points, bands at 358 k-points): 25 s on 4 vCPUs (AMD EPYC).", "Our DFT code, r²SCAN single point with density of states (4 atoms, 1,500 k-points): 36 s on 4 vCPUs (AMD EPYC).", "Our DFT code, r²SCAN+SOC single point with density of states (4 atoms, 1,500 k-points): 35 s on 16 vCPUs (AMD EPYC).", "Together these used 27 vCPU-minutes."]}}